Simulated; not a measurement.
{"formula": "Ge(SO4)2", "space_group": "C2/c", "property": "large polarons", "method": {"name": "r²SCAN+rVV10, by Fröhlich's model and Feynman's solution of it, from the band masses, the Born charges and the vibrations at Γ, with the response to a field in r²SCAN", "program": "dft", "known_error": "In our tests on six simple semiconductors and halides, the electrons' coupling lay within 20% of the value that follows from measurements in five (listed by Devreese, arXiv:cond-mat/0004497) and was half of it in CuCl (whose measured phonon we took from memory), and holes, edges of d or f bands and compounds of Pb, Bi or Po weren't tested."}, "notes": ["Masses are in electron masses, at the polar phonons' energy from each band edge, and α is the Fröhlich coupling. The model leaves out short-range forces, which can trap a carrier whatever its α.", "Here k is in the reciprocal vectors of the cell that is given.", "The remaining notes are on the crystal's structure and ground state.", "The gap in r²SCAN+rVV10 is typically 20 to 30% too narrow, by our tests."], "structure": {"cell": {"a": 12.419, "b": 6.694, "c": 8.568, "beta": 127.56}, "sites": [["Ge", "4e", 0, 0.0124, 0.25], ["S", "8f", 0.0892, 0.2385, 0.5446], ["O", "8f", 0.0532, 0.2194, 0.1474], ["O", "8f", 0.0869, 0.1871, 0.7147], ["O", "8f", 0.1536, 0.0632, 0.511], ["O", "8f", 0.1535, 0.4249, 0.5804]], "relaxed_in": "r²SCAN+rVV10", "starting_structure": "a calculated one from the Alexandria database"}, "values": {"electron_frohlich_coupling": 2.21, "electron_polaron_binding_meV": 173, "electron_polaron_mass_m_e": 1.7, "hole_frohlich_coupling": null, "hole_polaron_binding_meV": null, "hole_polaron_mass_m_e": null, "mean_longitudinal_polar_phonon_meV": 76}, "ground_state": {"method": "r²SCAN+rVV10", "program": "dft", "energy_above_hull_meV_per_atom": 67, "magnetic_order": "none"}, "notes_on_the_results": {"notes": ["ε∞ is 2.50 and ε₀ is 4.40, and 1/ε∞ − 1/ε₀, as a mean over directions, is 0.161. The longitudinal polar modes that screen most lie between 38 and 139 meV. One mean stands for them only roughly.", "Electrons, at Γ: the conductivity mass is 0.99, and α uses ⟨√m⟩² = 1.0. Summed over the polar modes, α is 2.21, and with a mean phonon of 76 meV the length √(ħ/2mω) is 7.0 Å. The polaron is bound by 173 meV, and its mass is 1.7. With the band's anisotropy, the coupling adds to the polaron's mass, to first order, as α = 2.62 would in a round band. By direction and band, the masses run from about 0.55 to 2.2 or more, so one mass stands for them only roughly.", "Holes, at a point near k = (0, 0.67, 0): the conductivity mass is 16, and α uses ⟨√m⟩² = 16. Summed over the polar modes, α is 8.93, and with a mean phonon of 77 meV the length √(ħ/2mω) is 1.7 Å. The polaron is bound by 871 meV, and its mass is 1000. By direction and band, the masses run from about 5.6 to 33 or more, so one mass stands for them only roughly. The polaron's binding and mass are unsure, since so strongly coupled a carrier may well trap itself and hop, which a large polaron's model doesn't describe. The conductivity mass and the polaron's mass are unsure, since they depend on how the band is interpolated and averaged between the calculated directions. None of these numbers for the holes counts as a value, since in some directions their band turns back short of the energy at which its mass is fitted, so that the fitted masses jump from one direction to the next, and since in r²SCAN+rVV10 another valley at a point near k = (0.3, 0.45, 0.16), or a flat stretch of the band, lies within 0.05 eV of their edge, and the model leaves that out.", "Each band within 0.12 eV of an edge is calculated out to 0.4 Å⁻¹ from it, and interpolated smoothly between the calculated directions. The conductivity mass is from the carriers' mean squared speed in those bands, by Boltzmann's weights. Their kT is set to two fifths of the phonons' energy, so that a parabolic band's current would be carried at that energy.", "For the coupling and the range of masses, a band is taken as a parabola in each direction, which understates α and the polaron's mass where it flattens further out. Where it doesn't reach the phonons' energy, the parabola is fitted where it comes nearest to that, and is rough. In the coupling, a split-off band counts by its Boltzmann factor at 300 K, or is left out if it's over 0.04 eV away and flat in some direction. A polaron's mass is the conductivity mass times the factor that Feynman's whole solution gives for the ellipsoid that best fits its band.", "The remaining notes are on the crystal's structure and ground state.", "The crystal lies 67 meV per atom above another structure of this formula, one from our own calculations in space group P-3, whose strongest bonds, judged by their lengths, form layers."]}, "run_times": {"this_property": ["r²SCAN+rVV10 finite-difference Γ-point phonons with their ground state (22 atoms, 36 k-points): 4.9 min on 4 vCPUs (Intel Xeon 6975P-C).", "r²SCAN DFPT permittivity and Born charges with their ground state (22 atoms, 36 k-points, further k-points of its own for the field's response): 32 s on 4 vCPUs (Intel Xeon 6975P-C).", "r²SCAN+rVV10 single point with band energies, 3 runs (22 atoms, 36 k-points): from 10 s (bands at 15 k-points) to 21 s (bands at 197 k-points) on 16 vCPUs (Intel Xeon), summing to 47 s.", "Together these used 34 vCPU-minutes."]}}